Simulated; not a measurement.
{"formula": "Cs7Fe4S8", "space_group": "Cc", "property": "Bader charges", "method": {"name": "r²SCAN+rVV10, with Bader's analysis of the density", "program": "our DFT code", "known_error": "In our tests on over 100 crystals, our DFT code's and VASP's mean charges of an element differed by 0.01 e in the median, and by about 0.3 e at most, in perchlorates, where our DFT code's match a calculation with all the electrons."}, "notes": ["Sites are numbered by element in the order of the structure's list, and are given only where an element's atoms differ by 0.05 e or more.", "A Bader charge is not an oxidation state: in a salt it's usually smaller, and in an alloy it also counts how the atoms share the space.", "Our own script averages the atoms' charges, and gives any maximum of the density on a bond between two like atoms of a non-metal or metalloid to those atoms.", "The remaining notes are on the crystal's structure and ground state.", "r²SCAN's large moments can open a gap in a chalcogenide or pnictide of Fe, Co or Ni that is really a metal, as FeSe is, though a real gap may also be over twice as wide.", "r²SCAN+rVV10 can choose the wrong magnetic order, or give one to a crystal that really has none.", "r²SCAN puts the magnetic metals Cr, Fe and Co too low in energy beside many of their compounds, so this crystal's energy above the hull may be too high."], "caution": "The crystal's structure or ground state is in some doubt; see the notes after the results.", "structure": {"cell": {"a": 18.727, "b": 8.528, "c": 16.646, "beta": 117.3}, "sites": [["Cs", "4a", 0, 0.2264, 0], ["Cs", "4a", 0.0097, 0.228, 0.2355], ["Cs", "4a", 0.0116, 0.2546, 0.4739], ["Cs", "4a", 0.2466, 0.243, 0.0972], ["Cs", "4a", 0.2548, 0.2454, 0.3483], ["Cs", "4a", 0.2719, 0.2445, 0.6268], ["Cs", "4a", 0.2778, 0.2617, 0.8783], ["Fe", "4a", 0.0654, 0.1562, 0.7078], ["Fe", "4a", 0.0734, 0.3873, 0.8312], ["Fe", "4a", 0.453, 0.1276, 0.151], ["Fe", "4a", 0.4537, 0.3443, 0.2613], ["S", "4a", 0.0902, 0.4226, 0.7041], ["S", "4a", 0.0913, 0.1248, 0.8587], ["S", "4a", 0.1435, 0.0033, 0.6706], ["S", "4a", 0.1523, 0.4628, 0.4417], ["S", "4a", 0.3729, 0.0253, 0.5351], ["S", "4a", 0.378, 0.4995, 0.3009], ["S", "4a", 0.4277, 0.395, 0.1104], ["S", "4a", 0.4382, 0.078, 0.2817]], "relaxed_in": "r²SCAN+rVV10", "starting_structure": "a calculated one from the Materials Project"}, "values": {"mean_charges_e": {"Cs": 0.79, "Fe": 0.95, "S": -1.16}, "charges_of_unlike_sites_e": {"Fe1": 0.91, "Fe2": 1.06, "Fe3": 0.91, "Fe4": 0.91, "S1": -1.06, "S2": -1.07, "S3": -1.28, "S4": -1.16, "S5": -1.27, "S6": -1.28, "S7": -1.13, "S8": -1.07}, "mean_basin_volumes_Å3": {"Cs": 37.9, "Fe": 11.5, "S": 34.7}}, "ground_state": {"method": "r²SCAN+rVV10", "program": "our DFT code", "energy_above_hull_meV_per_atom": 4, "magnetic_order": "ferrimagnetic", "kind_of_order_is_decided_in_this_method": false}, "notes_on_the_results": {"notes": ["The remaining notes are on the crystal's structure and ground state.", "The crystal's relaxation began in space group C2/c with 38 atoms in the primitive cell, and didn't keep that symmetry.", "The magnetic order is undecided, since the lowest states are too close to rank with confidence."]}, "run_times": {"this_property": ["Our DFT code, r²SCAN+rVV10 single point with Bader charges (38 atoms, 50 k-points, spin-polarised): 5.9 min on 16 vCPUs (AMD EPYC)."]}}